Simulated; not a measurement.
{"material": "P-3m1 Ni₂In₃(10-10) on P6₃/mmc NbSe₂(0001)", "family": "joints between two conductors", "design": {"substrate": "NbSe2", "film": "Ni2In3", "fit": 1}, "method": "One abrupt interface between two stoichiometric slabs in vacuum, at 0 K, with the film strained to the substrate. Each crystal was relaxed beforehand in r²SCAN+rVV10 in VASP. The learned potential PET-MAD ranked its faces and endings, and with D3 chose the arrangement, and but for a ferromagnet set the film's thinning and inner displacements and each slab's far face, which DFT holds as they are. r²SCAN+rVV10 in our DFT code (PAW, 480 eV, dipole correction) relaxed up to 6 Å on each side of the interface, and the same atoms of each slab alone, for up to three pairs of endings. The values are those of the pair with the highest work of separation less what its two cuts cost in the potential.", "check_against_measurements": {"summary": "The works were compared with published values for 30 pairs. The 6 pairs of solid elements, whose values rest on estimated surface energies, were 0.27 J/m² off (root mean square), but the 24 of a metal on a carbide, nitride or boride, mostly measured as liquid drops and then raised by 28% (the median by which the solid metals' calculated surface energies exceed their liquids' measured surface tensions), were 1.3 J/m² too high on average, and their differences hardly beat predicting none (1.15 against 1.26 J/m²). The work functions of 41 faces, nearly all of elements, were 0.31 eV off, and 0.11 eV too low on average. Works between other compounds, and the distance, are unchecked. About a fifth of the library was added after this comparison: most of its magnets, ordered alloys and semimetals, every crystal of over 24 atoms, and those with Pr, Nd or a noble gas.", "properties": {"work of separation": {"bar": "missed, with an error in a change of 1.18 J/m², against a bar of 0.45 and 1.44 for predicting no change", "least_change_taken_as_resolved": "1.45 J/m²"}, "contact potential": {"bar": "missed, with an error in a change of 0.41 eV, against a bar of 0.30 and 0.82 for predicting no change", "least_change_taken_as_resolved": "0.45 eV"}}}, "known_limit": "Where a line on other endings gives only their values, their warnings weren't printed. Such an ending may have a field, charge in its bands, next to no gap or rearranged atoms, as about half of those in a test of junctions did.", "warnings": ["Nothing tests whether the two crystals would react, or whether this interface could be grown. Other faces, endings or oxygen contents can give very different values."], "substrate": {"formula": "NbSe2", "space_group": "P6_3/mmc", "lattice_lengths_A": [3.467, 3.467, 12.687], "face": "(0001)", "cells_in_the_ending": 1, "outer_planes_before_relaxing": "Se, Nb at 1.7 Å", "bare_work_function_eV": 5.79}, "film": {"formula": "Ni2In3", "space_group": "P-3m1", "lattice_lengths_A": [4.377, 4.377, 5.264], "face": "(10-10)", "cells_in_the_ending": 1, "outer_planes_before_relaxing": "NiIn, NiIn at 1.3 Å, In at 2.5 Å", "bare_work_function_eV": 4.31}, "fit": "4 cells of Ni₂In₃(10-10) on 9 of NbSe₂(0001), with [2-423] along [11-20], in 93.7 Å² and 134 atoms; the film is strained by +2.9% and −1.2% in the plane and −0.6% along its normal", "values": {"work_of_separation_J_per_m2": 1.17, "shortest_distance_across_A": 2.36, "contact_potential_eV": -1.48}, "standard_errors": {}, "definitions": {"work_of_separation_J_per_m2": "The energy to part the interface into two relaxed slabs, with the film still strained.", "shortest_distance_across_A": "The shortest distance between an atom of the substrate and one of the film.", "contact_potential_eV": "The film's work function less the substrate's, on the bare faces that join."}, "search": ["the learned potential PET-MAD, with D3's dispersion, relaxed 32 placings of 2 pairs of endings, and has a work of separation of 1.32 J/m² for this one", "NbSe₂ ends, before relaxing and in one cell of its face, in Se, Nb at 1.7 Å", "Ni₂In₃ ends, before relaxing and in one cell of its face, in NiIn, NiIn at 1.3 Å, In at 2.5 Å"], "other_endings": ["in the same DFT with Ni₂In₃ ending in In, NiIn at 1.3 Å, NiIn at 2.5 Å, which ranks 0.20 J/m² behind: contact potential −1.58 eV and work of separation 0.97 J/m²"], "bonding": "shortest distance across 2.36 Å (Ni–Se, the film's atom first); contacts within 1.17 times their covalent radii and 0.7 Å of both atoms' shortest: Ni–Se 5.3 per nm² at 2.36–2.60 Å, In–Se 5.3 per nm² at 2.62–3.02 Å", "structure": {"cell_A": [[10.4, 0.0, 0.0], [-5.2, 9.006, 0.0], [0.0, 0.0, 40.32]], "symbols": "Se Nb Se Se Nb Se Se Nb Se Se Nb Se Se Nb Se Se Nb Se Se Nb Se Se Nb Se Se Nb Se Se Nb Se Se Nb Se Se Nb Se Se Nb Se Se Nb Se Se Nb Se Se Nb Se Se Nb Se Se Nb Se In Ni In Ni In In Ni In Ni In In Ni In Ni In In Ni In Ni In In Ni In Ni In In Ni In Ni In In Ni In Ni In In Ni In Ni In In Ni In Ni In In Ni In Ni In In Ni In Ni In In Ni In Ni In In Ni In Ni In In Ni In Ni In In Ni In Ni In In Ni In Ni In", "substrate_atoms": 54, "positions_from_the_learned_potential_A": [[-0.01, 2.0, 7.4], [10.39, 0.0, 9.07], [-0.01, 2.01, 10.72], [1.76, 1.01, 13.61], [0.01, 0.03, 15.24], [1.73, 1.0, 16.92], [-1.74, 5.0, 7.4], [8.66, 3.0, 9.07], [-1.74, 5.01, 10.72], [0.01, 4.03, 13.65], [-1.7, 3.03, 15.3], [0.05, 4.02, 16.96], [-3.48, 8.01, 7.4], [6.93, 6.01, 9.07], [-3.47, 8.01, 10.72], [-1.72, 6.99, 13.62], [-3.43, 6.02, 15.28], [-1.77, 6.97, 17.08], [3.46, 2.0, 7.4], [3.46, 0.0, 9.07], [3.46, 2.01, 10.72], [5.21, 1.01, 13.68], [-1.78, 8.94, 15.29], [5.2, 1.01, 16.81], [1.72, 5.0, 7.4], [1.73, 3.0, 9.07], [1.73, 5.01, 10.72], [3.47, 4.03, 13.67], [1.73, 3.01, 15.29], [3.48, 3.93, 17.02], [-0.01, 8.01, 7.4], [-0.01, 6.01, 9.07], [-0.01, 8.01, 10.72], [1.72, 7.01, 13.7], [-0.05, 6.01, 15.34], [1.64, 7.08, 17.03], [6.92, 2.0, 7.4], [6.93, 0.0, 9.07], [6.93, 2.01, 10.72], [8.68, 1.05, 13.62], [7.02, 0.02, 15.3], [8.75, 1.02, 17.01], [5.19, 5.0, 7.4], [5.19, 3.0, 9.07], [5.19, 5.01, 10.72], [6.96, 4.03, 13.63], [5.23, 3.07, 15.28], [6.96, 4.06, 17.0], [3.46, 8.01, 7.4], [3.46, 6.01, 9.07], [3.46, 8.01, 10.72], [5.16, 6.98, 13.67], [3.41, 6.0, 15.37], [5.21, 7.03, 16.86], [4.98, 5.34, 32.92], [5.4, 0.11, 31.68], [4.09, 2.37, 31.8], [5.45, 4.5, 30.37], [6.76, 2.25, 30.38], [3.16, 3.97, 29.17], [7.32, 1.27, 27.91], [6.01, 3.54, 27.86], [-2.99, 5.62, 26.65], [-1.68, 3.35, 26.68], [5.09, 5.13, 25.41], [5.37, 0.15, 24.16], [4.06, 2.42, 24.13], [5.49, 4.52, 22.9], [6.76, 2.26, 22.88], [-3.32, 6.19, 21.61], [7.31, 1.35, 20.47], [6.01, 3.65, 20.18], [-2.84, 5.66, 18.98], [-1.59, 3.35, 19.25], [7.58, 0.84, 32.92], [2.8, 4.62, 31.68], [1.49, 6.87, 31.8], [8.05, 0.0, 30.37], [4.16, 6.76, 30.38], [0.56, 8.47, 29.17], [4.72, 5.77, 27.91], [3.41, 8.04, 27.86], [-0.39, 1.11, 26.65], [-4.28, 7.85, 26.68], [7.69, 0.63, 25.41], [2.77, 4.65, 24.16], [1.46, 6.92, 24.13], [8.06, 0.02, 22.91], [4.17, 6.75, 22.93], [-0.71, 1.73, 21.66], [4.67, 5.78, 20.54], [3.35, 8.1, 20.37], [-0.58, 1.04, 19.19], [-4.37, 7.77, 19.35], [1.08, 3.09, 32.92], [-3.7, 6.87, 31.68], [0.19, 0.12, 31.8], [1.55, 2.25, 30.37], [2.86, 0.0, 30.38], [-0.74, 1.72, 29.17], [-1.78, 8.03, 27.91], [2.11, 1.29, 27.86], [3.51, 3.36, 26.65], [4.82, 1.1, 26.68], [1.19, 2.88, 25.41], [-3.73, 6.9, 24.16], [0.16, 0.16, 24.13], [1.54, 2.24, 22.92], [2.84, 0.0, 22.81], [3.18, 3.89, 21.73], [-1.84, 8.07, 20.38], [2.01, 1.37, 19.96], [3.54, 3.44, 19.29], [4.86, 1.09, 19.41], [-1.52, 7.6, 32.92], [-1.1, 2.37, 31.68], [-2.41, 4.62, 31.8], [-1.05, 6.76, 30.37], [0.26, 4.51, 30.38], [-3.34, 6.22, 29.17], [0.82, 3.52, 27.91], [-0.49, 5.79, 27.86], [0.91, 7.87, 26.65], [2.22, 5.6, 26.68], [-1.41, 7.38, 25.41], [-1.13, 2.4, 24.16], [-2.44, 4.67, 24.13], [-1.07, 6.76, 22.89], [0.26, 4.5, 22.89], [0.55, 8.47, 21.68], [0.83, 3.56, 20.47], [-0.51, 5.88, 20.28], [1.01, 7.8, 19.24], [2.27, 5.56, 19.39]], "relaxed_positions_A": [[-0.01, 2.0, 7.4], [10.39, 0.0, 9.07], [-0.01, 2.01, 10.72], [1.75, 1.04, 13.7], [-0.01, 0.04, 15.33], [1.73, 1.04, 16.99], [-1.74, 5.0, 7.4], [8.66, 3.0, 9.07], [-1.74, 5.01, 10.72], [-0.01, 4.04, 13.69], [-1.69, 3.07, 15.39], [0.05, 4.03, 17.08], [-3.48, 8.01, 7.4], [6.93, 6.01, 9.07], [-3.47, 8.01, 10.72], [-1.73, 7.0, 13.71], [-3.44, 6.02, 15.37], [-1.76, 6.99, 17.14], [3.46, 2.0, 7.4], [3.46, 0.0, 9.07], [3.46, 2.01, 10.72], [5.2, 1.03, 13.74], [-1.8, 8.95, 15.35], [5.2, 1.03, 16.87], [1.72, 5.0, 7.4], [1.73, 3.0, 9.07], [1.73, 5.01, 10.72], [3.46, 4.05, 13.75], [1.68, 3.06, 15.36], [3.48, 3.95, 17.07], [-0.01, 8.01, 7.4], [-0.01, 6.01, 9.07], [-0.01, 8.01, 10.72], [1.72, 7.03, 13.78], [-0.04, 5.98, 15.41], [1.63, 7.12, 17.1], [6.92, 2.0, 7.4], [6.93, 0.0, 9.07], [6.93, 2.01, 10.72], [8.68, 1.07, 13.7], [7.02, 0.05, 15.36], [8.74, 1.02, 17.09], [5.19, 5.0, 7.4], [5.19, 3.0, 9.07], [5.19, 5.01, 10.72], [6.97, 4.04, 13.71], [5.25, 3.11, 15.34], [6.96, 4.06, 17.09], [3.46, 8.01, 7.4], [3.46, 6.01, 9.07], [3.46, 8.01, 10.72], [5.17, 7.0, 13.75], [3.43, 6.03, 15.44], [5.2, 7.05, 16.98], [4.98, 5.33, 33.0], [5.4, 0.1, 31.76], [4.08, 2.35, 31.89], [5.45, 4.49, 30.46], [6.75, 2.24, 30.46], [3.16, 3.95, 29.25], [7.32, 1.25, 27.99], [6.0, 3.52, 27.95], [-2.99, 5.6, 26.73], [-1.68, 3.33, 26.76], [5.09, 5.12, 25.49], [5.37, 0.13, 24.25], [4.06, 2.4, 24.21], [5.46, 4.5, 22.97], [6.75, 2.25, 22.99], [-3.36, 6.19, 21.7], [7.31, 1.34, 20.56], [6.0, 3.63, 20.31], [-2.82, 5.68, 19.03], [-1.58, 3.37, 19.37], [7.58, 0.82, 33.0], [2.8, 4.6, 31.76], [1.49, 6.86, 31.89], [8.05, -0.02, 30.46], [4.15, 6.74, 30.46], [0.56, 8.45, 29.25], [4.72, 5.76, 27.99], [3.4, 8.03, 27.95], [-0.39, 1.1, 26.73], [-4.28, 7.83, 26.76], [7.69, 0.61, 25.49], [2.77, 4.64, 24.25], [1.46, 6.9, 24.21], [8.04, 0.01, 22.97], [4.16, 6.74, 23.05], [-0.72, 1.71, 21.76], [4.64, 5.76, 20.65], [3.31, 8.05, 20.49], [-0.69, 1.01, 19.28], [-4.42, 7.78, 19.45], [1.08, 3.08, 33.0], [-3.7, 6.85, 31.76], [0.19, 0.1, 31.89], [1.55, 2.23, 30.46], [2.85, -0.02, 30.46], [-0.74, 1.7, 29.25], [-1.78, 8.01, 27.99], [2.1, 1.27, 27.95], [3.51, 3.35, 26.73], [4.82, 1.08, 26.76], [1.19, 2.86, 25.49], [-3.73, 6.89, 24.25], [0.16, 0.15, 24.21], [1.52, 2.23, 23.01], [2.82, -0.0, 22.9], [3.17, 3.87, 21.81], [-1.89, 8.04, 20.44], [1.99, 1.37, 20.03], [3.55, 3.41, 19.37], [4.84, 1.06, 19.46], [-1.52, 7.58, 33.0], [-1.1, 2.35, 31.76], [-2.41, 4.6, 31.89], [-1.05, 6.74, 30.46], [0.25, 4.49, 30.46], [-3.34, 6.2, 29.25], [0.82, 3.5, 27.99], [-0.5, 5.77, 27.95], [0.91, 7.85, 26.73], [2.22, 5.58, 26.76], [-1.41, 7.37, 25.49], [-1.13, 2.38, 24.25], [-2.44, 4.65, 24.21], [-1.11, 6.75, 22.98], [0.25, 4.49, 23.02], [0.51, 8.47, 21.77], [0.8, 3.54, 20.61], [-0.52, 5.85, 20.47], [0.98, 7.73, 19.36], [2.23, 5.5, 19.45]], "largest_force_eV_per_A": 0.037}, "run_times": ["structure search with the learned potential PET-MAD and D3 (134 atoms): 150 s on 16 vCPUs (AMD EPYC).", "r²SCAN+rVV10 relaxation of a slab in our DFT code, 5 runs (54 to 134 atoms): 44 to 553 s each on 16 vCPUs (AMD EPYC, Intel Xeon).", "r²SCAN+rVV10 single point of a slab in our DFT code, 5 runs (54 to 134 atoms): 33 to 505 s each on 16 vCPUs (AMD EPYC, Intel Xeon)."]}